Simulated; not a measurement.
{"formula": "Zr5Sn3Se", "space_group": "P6_3/mcm", "property": "optical response and colour of a metal", "method": {"name": "r²SCAN", "program": "dft", "known_error": "In our tests on 21 metals, its reflectance near 633 nm missed the measured one by 4 percentage points in the median, but by 19 to 28 in copper, TiN and AuAl₂, and in an earlier test by 38 in VN."}, "notes": ["The spectrum is that of independent particles, without local fields or spin–orbit coupling. The free electrons' damping isn't calculated, but taken as 0.1 eV. The transitions between bands are smeared by 0.1 eV, and their lifetimes, which would smooth peaks and dips, are left out.", "A reflectance is a flat surface's at normal incidence, and the colour is that of its mirror reflection in daylight. They and ε are means over polarisations. The film is free-standing and has that mean ε, and the sunlight is AM1.5G. The sphere is far smaller than the wavelength, and a value for a range is a mean over photon energy.", "The lowest plasmon is taken as the first energy at which ε₁ rises through zero with an ε₂ under 2, or under 5 if that zero is sharp. The strongest peak of energy loss can lie far higher. Over 8 eV ε₁ often grazes zero, so the plasmon can be many eV wide, and another zero could have counted. Its energy hasn't been tested against measurement."], "structure": {"cell": {"a": 8.62, "c": 6.056}, "sites": [["Zr", "4d", "1/3", "2/3", 0], ["Zr", "6g", 0.2626, 0, 0.25], ["Sn", "6g", 0.6038, 0, 0.25], ["Se", "2b", 0, 0, 0]], "relaxed_in": "r²SCAN", "starting_structure": "a calculated one from the Materials Project"}, "values": {"unscreened_plasma_energy_of_free_electrons_eV": 2.33, "least_unscreened_plasma_energy_over_polarisations_eV": 1.98, "polarisation_of_plasmon_and_onset": "along c", "lowest_plasmon_eV": 16.86, "interband_onset_eV": null, "reflectance_percent": {"450 nm": 45, "550 nm": 44, "633 nm": 50, "650 nm": 50}, "permittivity_at_633_nm": {"ε1": 3.8, "ε2": 19}, "interband_ε2": {"0.5 eV": 55, "0.75 eV": 48, "1 eV": 31, "1.25 eV": 24, "1.5 eV": 20, "2 eV": 18, "3 eV": 15, "5 eV": 10}, "colour_CIELAB": {"L*": 73, "a*": 4, "b*": 1, "C*": 4}, "sunlight_absorbed_by_an_opaque_piece_percent": 49, "daylight_through_a_10_nm_film_percent": 28, "width_of_hyperbolic_range_eV": 0.0, "absorption_of_a_small_sphere_in_water_um2_per_um3": {"400 to 700 nm": 13, "700 to 1350 nm": 5.6}, "mean_interband_ε2_from_800_to_2500_nm": 35}, "ground_state": {"method": "r²SCAN", "program": "dft", "energy_above_hull_meV_per_atom": 0, "magnetic_order": "none"}, "notes_on_the_results": {"notes": ["The free electrons' plasma energy is 2.33 eV (2.0 across c and 2.9 along c). The plasmon is given for light polarised along c, where the crystal conducts best. That polarisation's ε₁ first rises through zero at 0.34 eV, but with an ε₂ of 56 that is too damped to count as a plasmon. The lowest zero that is sharp, or has little loss, is the plasmon at 16.86 eV.", "For light polarised along c, the ε₂ of the transitions between bands is already over 1 at 0.3 eV, the lowest energy that is looked at, so no onset is given. A clear window, in which it stays under 1 just above the plasmon, is looked for only where the plasmon lies under 5 eV.", "The absorption of a small sphere of it in water has no strong, clear peak between 0.5 and 5 eV, but rises to 47 μm² per μm³ by 5 eV. The sphere's plasmon needs ε₁ near −3.5 and a small ε₂.", "From 4.16 eV to 4.67 eV, ε₁ is negative for one polarisation and positive for another, and that is the widest of several such stretches. But to count as hyperbolic it has to be larger in size than ε₂ in both, and no such range is 0.05 eV wide. Within that stretch it comes nearest at 4.37 eV, where ε is 1.2 + 14i across c and −1.1 + 13i along c."]}, "run_times": {"this_property": ["r²SCAN single point with independent-particle optics (18 atoms, 175 k-points, 160 empty bands): 74 min on 4 vCPUs (AMD EPYC)."]}}